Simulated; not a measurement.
{"material": "W(110) on TeO₂(101) (paratellurite structure)", "family": "metal films on ceramics with which they would react", "design": {"metal": "W(110)", "substrate": "TeO2(101)"}, "interface": "W(110) on TeO₂(101) (paratellurite structure)", "metal_structure": "bcc", "model": "A clean film on a clean face, at 0 K. It is strained to a common cell with at least six of its atoms to a layer, and never to a smaller one or a multiple of that, even where the two lattices match, so it usually meets the face at many different sites. The work of adhesion is the work to part them, or twice the metal's surface energy if that is less. The contact angle follows from it by the Young–Dupré equation.", "method": "r²SCAN+rVV10 with PAW at 450 eV, in the DFT code. The learned potential PET-MAD searched for the face's reconstruction and the film's placing, and DFT relaxed the lowest that it found, with the ceramic's lower half held and the film's outer layers rigid. There is no dipole correction. Each material's crystal and surface energy, and an insulator's band edges, were calculated once beforehand, and aren't among this design's timed runs.", "check_against_measurements": {"summary": "This method failed its check. On 45 pairs that would react, changes in the work of adhesion were 1.3 J/m² from those of liquid drops, mostly read at second hand, where 0.45 was allowed and predicting none gives 0.94. Under half of the large changes had the right sign. The drops' works were divided by 0.78, for temperature. A real drop lies on the products of its reaction, while this film lies on the unreacted crystal. The angle was not scored, and the height and any barrier are unchecked.", "properties": {}}, "work_of_adhesion_J_per_m2": 2.18, "work_to_part_J_per_m2": 2.18, "work_to_part_before_sides_relax_J_per_m2": 5.14, "work_to_part_by_PET_MAD_J_per_m2": 1.65, "given_back_as_sides_relax_J_per_m2": {"film": 0.22, "ceramic": 2.73}, "contact_angle_degrees": 116, "metal_surface_energy_J_per_m2": 3.91, "ceramic_surface_energy_mean_of_both_faces_J_per_m2": 0.53, "first_layer_above_highest_ceramic_atom_angstrom": 1.57, "first_layer_to_nearest_ceramic_atom": {"W–Te": {"least_angstrom": 2.58, "mean_angstrom": 3.15, "film_atoms": 12, "film_atoms_near_the_least": 5, "near_means_within_angstrom": 0.35}, "W–O": {"least_angstrom": 1.85, "mean_angstrom": 2.64, "film_atoms": 12, "film_atoms_near_the_least": 7, "near_means_within_angstrom": 0.35}}, "in_the_top_angstrom_of_a_cell_of_the_bare_face": "3 O and 2 Te", "area_angstrom2": 86.3, "film_principal_strains": [0.0097, 0.0074], "angle_as_laid_between_film_shortest_in_plane_bond_and_face_shortest_repeat_degrees": 54.7, "k_mesh": [3, 3, 1], "electron_barrier_with_HSE06_edges_eV": 1.84, "ceramic_HSE06_gap_on_its_mesh_eV": 4.25, "barrier_range_over_the_middle_atoms_eV": 0.76, "barrier_definition": "The bulk's HSE06 conduction edge, lined up on the electrostatic potential at the slab's middle atoms, less the slab's r²SCAN+rVV10 Fermi level. The range is the span of those atoms' line-ups. That span is between single sites of a thin, relaxed slab, and isn't the mean's error. In 173 test designs the innermost atoms alone moved the mean by at most about 0.25 eV.", "bulk_HSE06_and_r2SCAN_edges_seconds_on_16_CPUs": 32, "crystals": ["TeO₂ is indexed in P41212, with a = 4.788 Å, c = 7.630 Å, as DFT relaxed it. It started from the Crystallography Open Database's entry 1530871, which PET-MAD relaxed first."], "structure_relaxed_by_PET_MAD": {"cell_angstrom": [[-9.008, 0.0, 0.0], [0.0, -9.575, 0.0], [0.0, 0.0, 30.801]], "elements": ["Te", "Te", "O", "O", "O", "O", "O", "O", "Te", "Te", "O", "O", "O", "O", "Te", "Te", "O", "O", "O", "O", "O", "O", "Te", "Te", "Te", "Te", "O", "O", "O", "O", "O", "O", "Te", "Te", "O", "O", "O", "O", "Te", "Te", "O", "O", "O", "O", "O", "O", "Te", "Te", "Te", "Te", "O", "O", "O", "O", "O", "O", "Te", "Te", "O", "O", "O", "O", "Te", "Te", "O", "O", "O", "O", "O", "O", "Te", "Te", "W", "W", "W", "W", "W", "W", "W", "W", "W", "W", "W", "W", "W", "W", "W", "W", "W", "W", "W", "W", "W", "W", "W", "W", "W", "W", "W", "W", "W", "W", "W", "W", "W", "W", "W", "W", "W", "W", "W", "W", "W", "W", "W", "W", "W", "W", "W", "W"], "positions_angstrom": [[-6.805, -4.748, 5.586], [-6.805, -9.536, 5.586], [-8.862, -0.725, 5.708], [-8.862, -5.512, 5.708], [-5.053, -3.915, 5.5], [-5.053, -8.702, 5.5], [-2.329, -4.086, 5.995], [-2.329, -8.874, 5.995], [-3.59, -2.725, 6.303], [-3.59, -7.512, 6.303], [-7.541, -3.389, 6.652], [-7.541, -8.177, 6.652], [-6.134, -1.076, 7.036], [-6.134, -5.863, 7.036], [-0.887, -0.204, 7.188], [-0.887, -4.992, 7.188], [-2.133, -1.604, 7.422], [-2.133, -6.391, 7.422], [-8.699, -1.649, 8.345], [-8.699, -6.436, 8.345], [-4.24, -3.116, 8.042], [-4.24, -7.904, 8.042], [-6.954, -2.284, 8.329], [-6.954, -7.071, 8.329], [-3.885, -4.686, 9.475], [-3.885, -9.474, 9.475], [-6.538, -0.68, 9.624], [-6.538, -5.468, 9.624], [-2.103, -4.131, 9.65], [-2.103, -8.919, 9.65], [-8.51, -3.682, 10.205], [-8.51, -8.469, 10.205], [-0.969, -2.509, 10.493], [-0.969, -7.296, 10.493], [-4.771, -3.546, 10.691], [-4.771, -8.334, 10.691], [-3.502, -1.071, 11.281], [-3.483, -5.88, 11.235], [-7.224, -0.129, 11.308], [-7.174, -4.92, 11.334], [-8.688, -1.268, 11.604], [-8.636, -6.086, 11.626], [-6.184, -1.789, 12.204], [-6.121, -6.544, 12.191], [-1.614, -3.028, 12.204], [-1.56, -7.88, 12.174], [-4.381, -2.323, 12.373], [-4.324, -7.124, 12.402], [-1.352, -4.76, 13.427], [-1.265, -9.468, 13.673], [-4.323, -0.944, 14.123], [-4.054, -5.773, 14.027], [-8.513, -4.063, 13.608], [-8.439, -8.656, 13.878], [-6.026, -4.082, 14.491], [-5.827, -8.131, 14.62], [-7.593, -3.107, 15.085], [-7.778, -6.968, 14.628], [-2.114, -3.859, 14.849], [-2.465, -8.419, 14.594], [-0.719, -0.898, 15.353], [-0.561, -6.253, 14.618], [-5.747, -0.327, 15.194], [-4.561, -4.995, 15.682], [-6.141, -2.546, 16.628], [-6.124, -5.778, 16.552], [-4.942, 0.04, 17.003], [-3.886, -6.975, 16.601], [-8.339, -4.194, 16.49], [-8.131, -7.548, 16.465], [-2.261, -1.824, 16.384], [-1.835, -7.294, 16.56], [-6.064, -5.729, 18.517], [-10.52, -5.696, 18.765], [-8.276, -7.413, 18.405], [-6.095, -8.972, 18.662], [-12.828, -7.213, 18.597], [-10.594, -8.954, 18.675], [-8.324, -10.516, 18.746], [-6.057, -12.154, 18.473], [-12.805, -10.442, 18.572], [-10.532, -12.147, 18.747], [-8.359, -4.137, 18.44], [-12.811, -4.098, 18.73], [-6.106, -4.148, 20.822], [-10.537, -4.155, 20.91], [-8.288, -5.744, 20.809], [-6.085, -7.333, 20.808], [-12.843, -5.724, 20.844], [-10.562, -7.338, 20.84], [-8.333, -8.933, 20.834], [-6.047, -10.519, 20.832], [-12.831, -8.935, 20.826], [-10.588, -10.532, 20.89], [-8.29, -12.121, 20.835], [-12.836, -12.12, 20.827], [-6.068, -5.738, 23.066], [-10.572, -5.738, 23.066], [-8.32, -7.334, 23.066], [-6.068, -8.929, 23.066], [-12.824, -7.334, 23.066], [-10.572, -8.929, 23.066], [-8.32, -10.525, 23.066], [-6.068, -12.121, 23.066], [-12.824, -10.525, 23.066], [-10.572, -12.121, 23.066], [-8.32, -4.142, 23.066], [-12.824, -4.142, 23.066], [-6.068, -4.142, 25.301], [-10.572, -4.142, 25.301], [-8.32, -5.738, 25.301], [-6.068, -7.333, 25.301], [-12.824, -5.738, 25.301], [-10.572, -7.333, 25.301], [-8.32, -8.929, 25.301], [-6.068, -10.525, 25.301], [-12.824, -8.929, 25.301], [-10.572, -10.525, 25.301], [-8.32, -12.121, 25.301], [-12.824, -12.121, 25.301]]}, "structure_relaxed_by_DFT": {"cell_angstrom": [[-9.008, 0.0, 0.0], [0.0, -9.575, 0.0], [0.0, 0.0, 30.801]], "elements": ["Te", "Te", "O", "O", "O", "O", "O", "O", "Te", "Te", "O", "O", "O", "O", "Te", "Te", "O", "O", "O", "O", "O", "O", "Te", "Te", "Te", "Te", "O", "O", "O", "O", "O", "O", "Te", "Te", "O", "O", "O", "O", "Te", "Te", "O", "O", "O", "O", "O", "O", "Te", "Te", "Te", "Te", "O", "O", "O", "O", "O", "O", "Te", "Te", "O", "O", "O", "O", "Te", "Te", "O", "O", "O", "O", "O", "O", "Te", "Te", "W", "W", "W", "W", "W", "W", "W", "W", "W", "W", "W", "W", "W", "W", "W", "W", "W", "W", "W", "W", "W", "W", "W", "W", "W", "W", "W", "W", "W", "W", "W", "W", "W", "W", "W", "W", "W", "W", "W", "W", "W", "W", "W", "W", "W", "W", "W", "W"], "positions_angstrom": [[-6.805, -4.748, 5.586], [-6.805, -9.536, 5.586], [-8.862, -0.725, 5.708], [-8.862, -5.512, 5.708], [-5.053, -3.915, 5.5], [-5.053, -8.702, 5.5], [-2.329, -4.086, 5.995], [-2.329, -8.874, 5.995], [-3.59, -2.725, 6.303], [-3.59, -7.512, 6.303], [-7.541, -3.389, 6.652], [-7.541, -8.177, 6.652], [-6.134, -1.076, 7.036], [-6.134, -5.863, 7.036], [-0.887, -0.204, 7.188], [-0.887, -4.992, 7.188], [-2.133, -1.604, 7.422], [-2.133, -6.391, 7.422], [-8.699, -1.649, 8.345], [-8.699, -6.436, 8.345], [-4.24, -3.116, 8.042], [-4.24, -7.904, 8.042], [-6.954, -2.284, 8.329], [-6.954, -7.071, 8.329], [-3.885, -4.686, 9.475], [-3.885, -9.474, 9.475], [-6.538, -0.68, 9.624], [-6.538, -5.468, 9.624], [-2.103, -4.131, 9.65], [-2.103, -8.919, 9.65], [-8.51, -3.682, 10.205], [-8.51, -8.469, 10.205], [-0.969, -2.509, 10.493], [-0.969, -7.296, 10.493], [-4.771, -3.546, 10.691], [-4.771, -8.334, 10.691], [-3.516, -1.076, 11.266], [-3.478, -5.9, 11.191], [-7.22, -0.132, 11.301], [-7.173, -4.929, 11.327], [-8.687, -1.26, 11.598], [-8.633, -6.095, 11.6], [-6.19, -1.8, 12.184], [-6.112, -6.538, 12.153], [-1.615, -3.016, 12.195], [-1.564, -7.876, 12.172], [-4.39, -2.326, 12.354], [-4.325, -7.116, 12.384], [-1.367, -4.772, 13.389], [-1.222, -9.437, 13.609], [-4.39, -0.921, 14.091], [-4.027, -5.727, 13.907], [-8.524, -4.101, 13.547], [-8.42, -8.612, 13.78], [-5.997, -4.09, 14.398], [-5.829, -8.087, 14.511], [-7.541, -3.104, 14.938], [-7.772, -6.932, 14.56], [-2.117, -3.895, 14.81], [-2.443, -8.46, 14.58], [-0.593, -0.861, 15.295], [-0.575, -6.27, 14.557], [-5.8, -0.262, 15.124], [-4.531, -5.064, 15.619], [-6.142, -2.504, 16.502], [-6.143, -5.787, 16.416], [-4.934, 0.117, 16.893], [-3.935, -6.947, 16.38], [-8.289, -4.165, 16.349], [-8.075, -7.582, 16.346], [-2.194, -1.695, 16.266], [-1.845, -7.296, 16.476], [-6.103, -5.699, 18.395], [-10.539, -5.674, 18.601], [-8.3, -7.401, 18.296], [-6.155, -8.951, 18.522], [-12.897, -7.193, 18.437], [-10.599, -8.961, 18.534], [-8.35, -10.499, 18.552], [-6.092, -12.118, 18.348], [-12.861, -10.468, 18.441], [-10.564, -12.152, 18.607], [-8.392, -4.11, 18.294], [-12.852, -4.103, 18.582], [-6.135, -4.13, 20.673], [-10.572, -4.145, 20.744], [-8.333, -5.738, 20.647], [-6.123, -7.328, 20.639], [-12.881, -5.718, 20.669], [-10.598, -7.332, 20.665], [-8.366, -8.925, 20.675], [-6.097, -10.506, 20.666], [-12.863, -8.922, 20.653], [-10.622, -10.527, 20.719], [-8.324, -12.108, 20.659], [-12.88, -12.109, 20.666], [-6.106, -5.73, 22.894], [-10.61, -5.73, 22.894], [-8.358, -7.325, 22.894], [-6.106, -8.921, 22.894], [-12.862, -7.325, 22.894], [-10.61, -8.921, 22.894], [-8.358, -10.517, 22.894], [-6.106, -12.113, 22.894], [-12.862, -10.517, 22.894], [-10.61, -12.113, 22.894], [-8.358, -4.134, 22.894], [-12.862, -4.134, 22.894], [-6.106, -4.134, 25.129], [-10.61, -4.134, 25.129], [-8.358, -5.729, 25.129], [-6.106, -7.325, 25.129], [-12.862, -5.729, 25.129], [-10.61, -7.325, 25.129], [-8.358, -8.921, 25.129], [-6.106, -10.517, 25.129], [-12.862, -8.921, 25.129], [-10.61, -10.517, 25.129], [-8.358, -12.113, 25.129], [-12.862, -12.113, 25.129]]}, "notes_on_the_results": {"warnings": ["The ceramic's top, from which the height is taken, is at its highest O, and 0.57 Å above the bare face's. Of the atoms in its outer 1 Å, 5 of 6 O have risen by 0.25 to 0.67 Å, 2 of 4 Te have risen by 0.10 to 0.26 Å and 1 of 4 Te has sunk by 0.39 Å. The rest have kept their heights within 0.1 Å.", "The ceramic itself would cleave for less than the work of adhesion, at 1.06 J/m².", "By PET-MAD's energies of known phases, these two would react, by 0.84 eV an atom. This is their contact before any new phase has grown."]}, "run_times": ["search of a film's placings with PET-MAD (120 atoms): 211 s on 16 vCPUs (AMD EPYC).", "r²SCAN+rVV10 relaxation of a slab, 6 runs (48 to 120 atoms): 36 to 1,821 s each on 16 vCPUs (Intel Xeon).", "r²SCAN+rVV10 levels of a slab (120 atoms): 165 s on 16 vCPUs (Intel Xeon)."]}